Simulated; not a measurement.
{"property": "capture of carriers at a defect's level", "host": "monoclinic HfO₂", "formula": "HfO2", "space_group": "P2_1/c", "defect": "La on a site of Hf next to Si on a site of Hf", "symbol": "La_Hf–Si_Hf", "level": "(+1/0)", "series": ["Capture at the levels of La_Hf–Si_Hf in monoclinic HfO₂", "Capture at the (+1/0) level of La_Hf in monoclinic HfO₂, alone and with a neighbouring defect", "Capture at the (+1/0) level of Si_Hf in monoclinic HfO₂, alone and with a neighbouring defect"], "method": "Every value is calculated by DFT, and not measured, in our plane-wave PAW DFT code. Each is under its method's name: the screened hybrid HSE06; DD-r²SCAN, which is r²SCAN with a share of 1/ε∞ = 0.22 of unscreened exact exchange; the middle-range hybrid HISS; or plain r²SCAN, whose gap is too narrow. The cell has 144 sites, on r²SCAN's lattice, with one mean-value k-point and smooth cutoffs centred on 510 eV (HSE06 and HISS) and 540 eV (DD-r²SCAN and r²SCAN). Each charge's start came from a search of many sites, shapes and spins in r²SCAN and HSE06, on an earlier build. HSE06 relaxed those starts. To find two states that a downhill path joins, one charge's structure is then given the other charge and relaxed. Each method relaxed both states at those spins, and followed each along the line through the minima, with closed shells kept unpolarised. Lower electronic states were searched for at both minima's structures, and not at the other points. The points take a looser SCF tolerance than the default, which moved a test's energy by under 0.2 meV. Where the carrier leaves its orbital on the defect, the difference of the two curves is extended as a straight line. Levels have Kumagai and Oba's correction (Phys. Rev. B 89, 195205), and count from that method's own band edges. The ions beyond the cell are added, as a second vibration that a point charge displaces, to the relaxation energies, Huang–Rhys factors, light, barriers and cross-sections. Cross-sections follow Alkauskas, Yan and Van de Walle (Phys. Rev. B 90, 075202), on each method's anharmonic curves. All take HSE06's electron–phonon coupling with the bands within 26 meV of the edge, uncorrected for the cell's charge, and a point charge's Sommerfeld factor at HSE06's harmonic mean mass. That analysis is by our own code. There is no spin–orbit coupling, dispersion term, vibrational entropy or narrowing of the gap by vibrations.", "lab_check": {"result": "This kind missed most of the marks that were set before it was compared with measurements. Only its levels passed. The figures are HSE06's, mostly for Si, Ge and GaN, and no gate oxide or silicon nitride was checked.", "levels": "Passed in HSE06 and DD-r²SCAN, and missed in the other two. 55 of 57 were found, and missed by 0.13 eV on average (10% of the gap), and by up to 0.67. DD-r²SCAN's missed by 0.13, HISS's by 0.18 and r²SCAN's by 0.28. Differences within a host missed by 0.14 eV, which is 90% of their mean size, though those over 0.2 eV had the right sign in 93% of pairs. The only three in oxides (Ga₂O₃ and ZnO) were all about 0.4 eV too shallow (34 to 71% of their depth). HSE06's gaps of GaN and AlN are 8% too narrow, and the other hybrids' 5 to 16% too wide. Oxides' gaps may be further off.", "relaxation_energies": "Missed. 20 were too large by 0.17 eV on average (53% of the measured mean), as an offset and not a factor, and the other hybrids' were larger still. In GaN about 0.07 eV of that comes from how the measured ones are defined. Changes within a host were good to 28%, and those over 0.1 eV had the right sign in 96% of pairs. Ten phonon energies were 37% too low, largely as they leave out the ions beyond the cell.", "light": "Missed. All 16 energies were too low, by 0.45 eV on average (17%; DD-r²SCAN's missed by 12% and HISS's by 11%) and by up to 1.3 in ZnO, though changes over 0.2 eV within a host all had the right sign. Ten widths in GaN were within 11% on average, but their order was unreliable.", "cross_sections": "Missed badly. 30 of 44 got a value. The 16 that release under three times their relaxation energy were off by a median factor of 10, and by up to 10⁵. The other 14 were off by a median factor of about 6,000, and by up to 10¹⁰ or more, nearly all too low, as were all 7 at attractive centres.", "barriers": "Missed. The cross-sections' own had a value for only 11, which missed by 0.02 eV on average, or as much as their size. Of the 16 classical barriers on the curves, 8 were under 0.1 eV, and the rest were 0.12 to 2.3 eV. So a high barrier or a small cross-section here doesn't show that the real capture is slow."}, "known_error": "A random sample, of 69 levels of 25 defects, was repeated in HSE06 in a cell about twice as large, at one k-point. In gaps over 2 eV the levels moved by 0.3% of the gap on average, the relaxation energies by 1.5% of their mean and the barriers by 5% of theirs. In narrower gaps those were 1.3%, 7% and 27%, the last mostly in a few cases. Cross-sections typically moved under twofold, but at worst by over 10⁵ (in Ge). By the later, fuller set of those repeats, about one in nine distances between the minima, and one in seven Huang–Rhys factors, moved by 10% or more. Searching 26 crossings in all coordinates changed their barriers by about 20% of their mean, and lowered 5 by over 0.1 eV. In a small cell, VASP's HSE06 repeated 172 sums of the two relaxation energies to 0.3% of their mean in the wider gaps, and to 0.5% in the narrower. In one more it ended in another electronic state, and was 55% higher. A barrier that rests on an extended curve is rough. Searching 61 defects again, with three times the random moves, found a lower state at 7 of their 183 stable charges (4%).", "definitions": "Q is the mass-weighted distance along the straight line from the higher charge's minimum (x = 0) to the lower's (x = 1). A charge's relaxation energy is its energy at the other's structure above its own minimum. Its phonon energy is from the cell's curvature along Q about that minimum, and its Huang–Rhys factor counts the phonons in its relaxation. A barrier on the curves is the least classical energy at which the two states meet, with the carrier at its band's edge. Tunnelling or a crossing off the line can make a real activation energy far lower, and a repulsive centre's field adds to it. Marcus's is (released − λ)²/4λ, for the mean relaxation energy λ, where the two are within twofold. A capture is inverted if it releases more than the final charge's relaxation energy. Light's energies are vertical ones, between the level and that band's edge. They're given where they lie in the gap and both charges keep the carrier on the defect, and don't show that it glows. A width is at half height, for a Gaussian. It takes one vibration along the line for all those in the cell, and so is narrower than they would give wherever soft and stiff ones both take part. A cross-section is for direct capture by many phonons alone, into one final structure, and is the coefficient over √(3kT/m), with the density-of-states mass. It leaves out capture through excited or hydrogen-like states, other vibrations, Auger capture and light, so a real one can be far larger. The carrier is taken to be in its band, though many oxides trap holes by themselves. A host's atom between the sites, with an empty site beside it, has sometimes just swung aside by about 1 Å, with its bonds whole. A small v is a vacancy.", "notes_with_values_in_HSE06_unless_they_name_another_method": ["In this host HSE06 traps a hole with no defect, about 0.11 eV from its band's edge. So a defect binds one only by as much as its level is deeper than that.", "Some of these results are doubtful; see the notes after them."], "band_gap_eV": {"HSE06": 5.72, "DD-r²SCAN": 6.58, "HISS": 6.58, "r²SCAN": 4.59}, "level_above_valence_band_eV": {"HSE06": 0.34, "DD-r²SCAN": 0.76, "HISS": 0.74}, "distance_between_the_minima_u½Å": {"HSE06": 2.84, "DD-r²SCAN": 2.78, "HISS": 2.88}, "longest_move_of_an_atom_Å": {"HSE06": 0.3, "DD-r²SCAN": 0.28, "HISS": 0.22}, "part_of_each_relaxation_energy_from_ions_beyond_the_cell_eV": 0.28, "states": [{"charge": 1, "net_spin_μB": 2, "structure_in_HSE06": "One La lies 0.34 Å from a 7-fold site of Hf, with 7 O at 2.28 to 2.60 Å. One Si lies 0.46 Å from a 7-fold site of Hf, with 5 O at 1.67 to 1.83 Å. Those two atoms are 3.76 Å apart.", "relaxation_is_a_rough_one_from_an_extended_curve_in": "HSE06, DD-r²SCAN and HISS", "relaxation_energy_eV": {"HSE06": 1.07, "DD-r²SCAN": 1.01, "HISS": 1.23}, "phonon_energy_meV": {"HSE06": 30, "DD-r²SCAN": 32, "HISS": 32}, "Huang_Rhys_factor": {"HSE06": 30.0, "DD-r²SCAN": 26.0, "HISS": 33.0}}, {"charge": 0, "net_spin_μB": 1, "structure_in_HSE06": "One La lies 0.36 Å from a 7-fold site of Hf, with 7 O at 2.22 to 2.60 Å. One Si lies 0.45 Å from a 7-fold site of Hf, with 5 O at 1.67 to 1.84 Å. Those two atoms are 3.74 Å apart.", "relaxation_energy_eV": {"HSE06": 1.42, "DD-r²SCAN": 1.41, "HISS": 1.41}, "phonon_energy_meV": {"HSE06": 33, "DD-r²SCAN": 34, "HISS": 34}, "Huang_Rhys_factor": {"HSE06": 38.0, "DD-r²SCAN": 36.0, "HISS": 37.0}}], "electron_capture": {"reaction": "La_Hf–Si_Hf(+1) + e⁻ → La_Hf–Si_Hf(0)", "centre": "attractive", "energy_released_eV": {"HSE06": 5.38, "DD-r²SCAN": 5.82, "HISS": 5.84}, "barrier_rests_on_an_extended_curve_in": "HSE06, DD-r²SCAN and HISS", "barrier_on_the_curves_eV": {"HSE06": "over 2.5", "DD-r²SCAN": "over 2.5", "HISS": "over 2.5"}, "Marcus's_barrier_eV": {"HSE06": "over 2.5", "DD-r²SCAN": "over 2.5", "HISS": "over 2.5"}, "emitted_light_eV": {"HSE06": 3.95, "DD-r²SCAN": 4.42, "HISS": 4.43}, "its_width_at_0_K_eV": {"HSE06": 0.63, "DD-r²SCAN": 0.62, "HISS": 0.59}, "doubts_on_the_cross_section": "In HSE06 the capture releases over three times its relaxation energy, where one vibration gives far too little, and other routes usually take over. An attractive centre often captures much faster through its hydrogen-like states.", "direct_multiphonon_cross_section_at_300_K_cm²": {"HSE06": "under 1e-24", "DD-r²SCAN": "under 1e-24", "HISS": "under 1e-24"}, "in_HSE06": {"coupling_eV_per_u½Å": 0.014, "coupling_taken_at": "La_Hf–Si_Hf(+1)", "Sommerfeld_factor_at_300_K": 10.0}}, "hole_capture": {"reaction": "La_Hf–Si_Hf(0) + h⁺ → La_Hf–Si_Hf(+1)", "centre": "neutral", "energy_released_eV": {"HSE06": 0.34, "DD-r²SCAN": 0.76, "HISS": 0.74}, "barrier_rests_on_an_extended_curve_in": "HSE06, DD-r²SCAN and HISS", "barrier_on_the_curves_eV": {"DD-r²SCAN": 0.02, "HISS": 0.06}, "Marcus's_barrier_eV": {"HSE06": 0.16, "DD-r²SCAN": 0.04, "HISS": 0.06}, "absorbed_light_that_frees_the_carrier_eV": {"HSE06": 1.76, "DD-r²SCAN": 2.17, "HISS": 2.14}, "doubts_on_the_cross_section": "A value over 1.4e-14 cm² passes what s-wave scattering allows at 300 K, so it only shows that the capture is very fast.", "direct_multiphonon_cross_section_at_300_K_cm²": {"HSE06": 8.4e-16, "DD-r²SCAN": 6.5e-14, "HISS": 1.5e-14}, "its_range_among_the_hybrids_in_decades": 1.9, "in_HSE06": {"coupling_eV_per_u½Å": 0.065, "coupling_taken_at": "La_Hf–Si_Hf(+1)", "Sommerfeld_factor_at_300_K": 1.0, "coefficient_at_300_K_cm³_per_s": 5.5e-09, "cross_section_cm²": {"150 K": 1.6e-16, "450 K": 2e-15}, "its_activation_energy_near_300_K_eV": 0.06}}, "agreement_between_methods": {"the_level_lies": {"in the gap's lower half": "HSE06, DD-r²SCAN and HISS"}, "the_lower_barrier_on_the_curves_is": {"the hole's": "HSE06, DD-r²SCAN and HISS"}, "the_electron's_capture_is": {"inverted": "HSE06, DD-r²SCAN and HISS"}, "the_hole's_capture_is": {"not inverted": "HSE06, DD-r²SCAN and HISS"}, "range_of_λ_among_the_hybrids_as_percent_of_its_mean": 9}, "atoms_in_HSE06": {"orbital_that_takes_the_carrier": "By Löwdin's projections at x = 0.5 and one k-point, which can make like atoms differ, it has 39% on O8 (mostly p) and 30% on O15 (mostly p), and 11% on the half of the atoms that is furthest from the defect.", "bonds_and_near_distances_that_change_most_Å_from_+1_to_0": ["O8–O15 2.30 → 2.70", "Hf1–O8 2.226 → 2.082", "Hf4–O15 2.244 → 2.109", "O13–La1 3.359 → 3.478", "O8–La1 2.332 → 2.221", "Hf3–O13 2.251 → 2.165", "O14–Hf2 2.130 → 2.210"], "columns": "atom | place at x = 0, in Å from the defect's middle | move to x = 1, in Å | moments at x = 0 and 1, in μB | Bader charges likewise", "nearest_atoms": ["La1 | -1.22 1.40 0.25 | 0.00 -0.02 0.00 | 0.04 0.01 | 2.21 2.20", "Si1 | 1.22 -1.40 -0.25 | 0.01 0.01 0.00 | 0.01 0.01 | 3.28 3.28", "O1 | -0.28 -2.12 -0.33 | 0.01 0.01 0.00 | 0.01 0.01 | -1.53 -1.53", "O2 | 0.95 0.04 0.68 | 0.01 0.00 0.00 | 0.39 0.39 | -1.26 -1.26", "O3 | 2.31 -2.41 -1.23 | 0.00 0.00 0.00 | 0.00 0.00 | -1.53 -1.53", "O4 | 0.70 -0.44 -1.72 | 0.00 0.01 0.00 | 0.02 0.01 | -1.48 -1.48", "O5 | 1.99 -2.28 1.16 | 0.01 0.01 -0.01 | 0.00 0.00 | -1.51 -1.51", "O6 | -2.25 -0.05 -1.18 | -0.01 -0.01 -0.01 | 0.00 0.00 | -1.39 -1.40", "O7 | -0.61 2.20 2.35 | 0.00 0.01 0.01 | 0.01 0.00 | -1.35 -1.35", "O8 | -0.38 3.53 -0.20 | 0.08 -0.23 -0.18 | 0.48 0.00 | -1.04 -1.34", "O9 | -2.63 -0.06 1.56 | -0.03 -0.02 0.02 | 0.01 0.00 | -1.39 -1.40", "O10 | -2.60 2.66 -1.36 | -0.04 -0.01 -0.01 | 0.00 0.00 | -1.40 -1.40", "O11 | -3.06 2.70 1.38 | 0.00 0.00 0.01 | 0.00 0.00 | -1.40 -1.40", "O12 | 3.12 0.19 -1.16 | 0.00 -0.01 0.01 | 0.00 0.00 | -1.38 -1.38", "O13 | 0.05 2.15 -2.77 | 0.03 0.00 -0.11 | 0.01 0.00 | -1.38 -1.38", "Hf1 | -1.07 3.84 -2.30 | 0.02 -0.06 0.03 | 0.00 0.00 | 2.77 2.77", "Hf2 | 1.55 4.19 -0.10 | -0.12 0.02 0.00 | -0.01 0.00 | 2.75 2.76", "O14 | 2.45 2.65 -1.28 | 0.01 0.00 -0.01 | 0.00 0.00 | -1.40 -1.41", "O15 | 0.20 5.63 0.55 | 0.07 0.12 0.06 | 0.39 0.00 | -1.12 -1.36", "Hf3 | -0.63 1.57 -4.83 | 0.01 0.01 -0.01 | 0.00 0.00 | 2.77 2.77", "Hf4 | 0.96 6.32 2.55 | -0.01 0.00 -0.03 | 0.01 0.00 | 2.77 2.77"]}, "curves_in_HSE06": {"columns": "x | Q in u½Å | the cell's energy in eV above its own minimum, of La_Hf–Si_Hf(+1) | of La_Hf–Si_Hf(0). Brackets mark a point that the curve leaves out, as one charge's electrons are changing their state there or before it, and a dash one that wasn't obtained.", "points": ["-1.50 | -4.27 | 2.630 | –", "-1.15 | -3.26 | 1.428 | –", "-0.79 | -2.24 | 0.625 | –", "-0.43 | -1.21 | 0.171 | (2.284)", "0.00 | 0.00 | 0.000 | 1.137", "0.25 | 0.71 | 0.050 | 0.626", "0.50 | 1.42 | 0.183 | 0.273", "0.75 | 2.13 | (0.338) | 0.067", "1.00 | 2.84 | (0.368) | 0.000", "1.36 | 3.87 | (0.493) | 0.133", "1.77 | 5.03 | (0.925) | 0.591", "2.19 | 6.24 | (1.696) | 1.394", "2.64 | 7.52 | (2.864) | 2.598"]}, "host_crystal": {"primitive_cell_Å": ["5.1136 0.0000 -0.0068", "0.0000 5.1816 0.0000", "-0.8647 0.0000 5.2237"], "supercell_matrix": [[-1, 2, -1], [1, 2, 1], [2, -1, -1]], "nearest_image_Å": 12.4, "means_over_directions_in_r²SCAN": {"optical_permittivity": 4.55, "static_permittivity": 17.6, "mean_longitudinal_optical_phonon_meV": 83}, "masses_of_one_band_and_valley_in_HSE06": {"electron": {"density_of_states": 1.6, "harmonic_mean": 1.3}, "hole": {"density_of_states": 3.1, "harmonic_mean": 2.7}}}, "notes_on_the_results": {"notes_with_values_in_HSE06_unless_they_name_another_method": ["La_Hf–Si_Hf(+1) is never the lowest charge (a negative U), by at least 0.01 eV: +2 and 0 are equal at 0.36 eV from the valence band's edge.", "The search for starts, in HSE06 or r²SCAN, met a state well under its own lowest La_Hf–Si_Hf(+1), at this charge or another, in which the host had rearranged further or another defect had formed. That state wasn't taken as a start.", "The search for starts, in HSE06 or r²SCAN, met a state a little under its own lowest La_Hf–Si_Hf(0), at this charge or another, in which the host had rearranged further or another defect had formed. That state wasn't taken as a start.", "In r²SCAN a carrier spread over the cell on relaxing, so there are no values.", "With no defect, this host traps two holes in HSE06 as an O–O bond, and this level is little deeper than that, if at all. "]}, "run_times": ["HSE06 relaxation and search for lower electronic states in our DFT code, 3 runs (144 atoms): 31 to 43 s each on one H100.", "HSE06 in our DFT code: both charges' relaxations, the points of both curves, and the searches for lower electronic states (144 atoms): 278 s on one H100.", "HSE06 relaxation of the perfect supercell, and band edges in the primitive cell, in our DFT code (144 atoms): 19 s on one H200.", "HSE06 electron–phonon couplings with the band edges in our DFT code (144 atoms): 108 s on one H100.", "DD-r²SCAN in our DFT code: both charges' relaxations, the points of both curves, and the searches for lower electronic states (144 atoms): 410 s on one H100.", "DD-r²SCAN relaxation of the perfect supercell, and band edges in the primitive cell, in our DFT code (144 atoms): 17 s on one H200.", "HISS in our DFT code: both charges' relaxations, the points of both curves, and the searches for lower electronic states (144 atoms): 397 s on one H100.", "HISS relaxation of the perfect supercell, and band edges in the primitive cell, in our DFT code (144 atoms): 49 s on one H200.", "r²SCAN in our DFT code: both charges' relaxations, the points of both curves, and the searches for lower electronic states (144 atoms): 1,600 s on 32 vCPUs (AMD EPYC 9755).", "r²SCAN relaxation of the perfect supercell, and band edges in the primitive cell, in our DFT code (144 atoms): 20 s on 32 vCPUs (AMD EPYC)."]}